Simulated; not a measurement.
{"formula": "TlFe2S2", "space_group": "Cmcm", "property": "surface energy and band edges", "of": {"face": "(1 5 0)", "termination": "S, with TlFe2 at 0.79 Å beneath it as cut"}, "method": {"name": "r²SCAN on a slab, with HSE06 for the band edges that are marked so", "program": "dft", "known_error": "Magnets with a gap are untested, and on ten faces of other crystals ionisation energies were on average 0.8 eV too low in r²SCAN and 0.4 eV off in HSE06, and up to 1.7 and 1.1 too low."}, "notes": ["The slab was started in the crystal's magnetic order, and no other was tried at the face.", "The band edges given are the crystal's own.", "The surface stress is rough: in our test on one face of a metal, it went from 0.8 to 1.9 N/m with the mesh and the thickness.", "The moments are sizes, for each element's outermost atoms, however deep those lie. Each is within a sphere whose radius is about 0.4 of its atom's shortest bond, so a change in that bond at the face changes the value by that alone.", "The cut isn't flat, but goes round some atoms.", "The cut breaks 20.0 Tl–S (3.24 to 3.48 Å) and 5.0 Fe–S (2.34 Å) bonds per nm², besides 2.5 Fe–Fe (2.86 Å) and 2.5 Tl–Tl (3.78 Å) contacts, for the two new faces together.", "The slab's atoms weren't shaken in DFT, so any distortion that orders the orbitals at the face may have been missed. In our tests with a U on six faces whose ions have a choice of orbitals, shaking lowered two surface energies, by 12 and 23%.", "The slab is bare and stoichiometric. A learned potential (PET-OMat) chose its cut and starting positions, from which r²SCAN relaxed it, with its middle held. A reconstruction may have been missed.", "The remaining notes are on the crystal's structure and ground state.", "In square sheets of Fe in tetrahedra, r²SCAN gives moments that are too large, and often a gap. Real crystals with such sheets are mostly metals, with smaller moments or, as in FeSe and LiFeAs, no magnetic order.", "r²SCAN can choose the wrong magnetic order, or give one to a crystal that really has none.", "r²SCAN puts the magnetic metals Cr, Fe and Co too low in energy beside many of their compounds, so this crystal's energy above the hull may be too high."], "caution": "Some of these results are doubtful; see the notes after them.", "values": {"surface_energy_J_per_m2": 0.49, "ionisation_energy_eV": 4.03, "electron_affinity_eV": 3.78, "ionisation_energy_hse06_eV": 4.45, "electron_affinity_hse06_eV": 3.17, "work_function_eV": 3.99, "gap_at_face_eV": 0.0, "tensile_surface_stress_averaged_over_directions_N_per_m": 0.2, "outer_atoms_move_out_from_slab_middle_A": {"S": 0.0}, "moment_within_spheres_of_topmost_atoms_μB": {"Fe": 3.07}, "their_moment_within_spheres_in_the_crystal_μB": {"Fe": 2.94}}, "structure": {"cell": {"a": 5.352, "b": 13.773, "c": 5.327}, "sites": [["Tl", "4c", 0, 0.2444, 0.25], ["Fe", "8e", 0.2325, 0, 0], ["S", "4c", 0, 0.5935, 0.25], ["S", "4c", 0, 0.8894, 0.25]], "relaxed_in": "r²SCAN", "starting_structure": "a calculated one from the Materials Project", "slab": {"atoms": 100, "thickness_A": 24.5, "surface_cell": {"a": 5.33, "b": 15.04, "gamma": 90.0}}}, "ground_state": {"method": "r²SCAN", "program": "dft", "energy_above_hull_meV_per_atom": 19, "magnetic_order": "antiferromagnetic", "kind_of_order_is_decided_in_this_method": false}, "notes_on_the_results": {"notes": ["Relaxing moves Tl atoms by up to 1.5 Å, so the values are of a face that has rearranged, and may no longer end as it was cut.", "The slab has next to no gap. That may be because its faces have states of their own, but also because its d or f electrons have filled other orbitals than in the crystal, so all its values are doubtful.", "HSE06 was run on a mesh that is coarse for a slab with no gap, so its band edges are less sure.", "The values leave out spin–orbit coupling, which takes the crystal's gap from 0.26 to 0.21 eV, and can move both band edges.", "Another cut of this face gives 0.5 J/m².", "The remaining notes are on the crystal's structure and ground state.", "The crystal's relaxation began in space group I4/mmm with 5 atoms in the primitive cell, and didn't keep that symmetry.", "The magnetic order is undecided, since the states that were compared may fill their orbitals differently.", "Against the structure on which the magnetic orders were first compared, the lowest one's relaxation strains the crystal by up to 2.0% and shifts atoms by up to 0.16 Å."]}, "run_times": {"this_property": ["The learned potential PET-OMat, first guess at the structure, which DFT may not use (20 atoms): 7 s on 4 vCPUs (Intel Xeon).", "The learned potential PET-OMat, screening and relaxations of candidate slabs, 6 runs: from 16 s (at most 96 atoms) to 8.7 min (at most 96 atoms, 10 faces) on 16 vCPUs (AMD EPYC), summing to 23 min.", "r²SCAN relaxation in a fixed cell, 12 runs (spin-polarised, cell with vacuum): from 4.9 min (60 atoms, 21 k-points, 5 steps) to 21 min (80 atoms, 12 k-points, 9 steps) on 16 vCPUs (Intel Xeon), summing to 2.3 h.", "r²SCAN relaxation in a fixed cell, 2 runs (12 k-points, spin-polarised, cell with vacuum, 7 steps): 12 min (160 atoms) and 22 min (120 atoms) on 32 vCPUs (Intel Xeon).", "r²SCAN single point, 20 runs (spin-polarised): from 21 s (20 atoms, 108 k-points) to 15 min (80 atoms, 30 k-points, cell with vacuum) on 16 vCPUs (Intel Xeon), summing to 2.0 h.", "r²SCAN single point, 3 runs (spin-polarised, cell with vacuum): from 17 min (160 atoms, 24 k-points) to 41 min (120 atoms, 30 k-points) on 32 vCPUs (Intel Xeon), summing to 78 min.", "r²SCAN single point with band energies, 3 runs (spin-polarised): from 9 s (20 atoms, 60 k-points, bands at 1 k-point) to 36 min (100 atoms, 44 k-points, bands at 18 k-points, cell with vacuum) on 16 vCPUs (Intel Xeon), summing to 64 min.", "r²SCAN single point with band energies (20 atoms, 24 k-points, bands at 1 k-point, spin-polarised): 27 s on 4 vCPUs (Intel Xeon).", "r²SCAN single point with band energies, 2 runs (bands at 14 k-points, spin-polarised, cell with vacuum): 22 min (160 atoms, 24 k-points) and 27 min (120 atoms, 30 k-points) on 32 vCPUs (Intel Xeon).", "HSE06 single point with band energies (20 atoms, 24 k-points, bands at 7 k-points, spin-polarised): 1.9 min on 16 vCPUs (Intel Xeon).", "HSE06 single point, 5 runs (spin-polarised, cell with vacuum): from 13 min (80 atoms, 4 k-points) to 42 min (100 atoms, 4 k-points) on 32 vCPUs, summing to 1.9 h.", "Together these used 239 vCPU-hours.", "These runs were for 5 cuts of its faces together."]}}